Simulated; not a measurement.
{"formula": "LaYMg14", "space_group": "P-6m2", "property": "orbital make-up of the electronic states", "method": {"name": "r²SCAN, with Löwdin's projections of the states", "program": "our DFT code", "known_error": "In our tests on 61 crystals, our DFT code and VASP agreed within 0.05 eV on a centre and 1 point on a share nine times in ten, but another choice of orbitals often changes a share by 10 to 60% of itself, and typically moves a centre by 0.1 eV, or by 0.3 for an early metal's d and 0.7 for a metal's p."}, "notes": ["Our DFT code projects the states on free atoms' orbitals, made orthogonal by Löwdin's method, and our own script averages over energy, so counts and shares are approximate.", "A shell's centre is the mean energy of the middle 80% of its filled states, over all its element's atoms, and its marks are the means around their 10% and 90% points. Its count includes its share of the bonds, so a formally empty shell has one too.", "Energies are from the Fermi level, and states are counted down to −12 eV, or −17 for La 5d and Y 4d. A shell may have gaps between its marks, so its centre is a mean and needn't be a level. Weight in a distant band can pull a mark far out, and the centre too.", "Densities of states are of both spins, and are converged to about 5%, except beside narrow peaks and in dips. Those at the Fermi level are averaged over about 0.1 eV, so beside a steep edge they take in its tail.", "The d shells of La and Y are wide enough to take in part of the neighbours' states, so their weight in the filled states and at the Fermi level can be too high.", "The f shell of La is empty in the free atom, so its count is mixed in from other states, and its weight in the filled states and at the Fermi level depends much on the projection."], "caution": "Some of these results are doubtful; see the notes after them.", "structure": {"cell": {"a": 6.67, "c": 10.342}, "sites": [["La", "1a", 0, 0, 0], ["Y", "1b", 0, 0, 0.5], ["Mg", "2h", "1/3", "2/3", 0.2459], ["Mg", "3j", 0.5068, 0.4932, 0], ["Mg", "3k", 0.5028, 0.4972, 0.5], ["Mg", "6n", 0.8279, 0.1721, 0.2536]], "relaxed_in": "r²SCAN", "starting_structure": "a calculated one from the Alexandria database"}, "values": {"filled_shells": {"La 5d": {"electrons_per_atom": 3.7, "centre_eV": -1.32, "lower_mark_eV": -3.3, "upper_mark_eV": -0.3}, "La 4f": {"electrons_per_atom": 0.1, "centre_eV": -0.88, "lower_mark_eV": -2.4, "upper_mark_eV": -0.1}, "Y 4d": {"electrons_per_atom": 3.0, "centre_eV": -1.29, "lower_mark_eV": -3.1, "upper_mark_eV": -0.2}}, "states_at_the_fermi_level_per_eV_per_atom": 0.63, "mean_states_per_eV_per_atom_in_ranges_from_the_fermi_level": {"−1.5 to 0 eV": 0.52, "−0.3 to 0 eV": 0.42, "0 to 0.3 eV": 0.72, "0 to 1.5 eV": 0.58}, "shares_at_the_fermi_level_percent": {"Y 4d": 20, "La 5d": 19, "La 4f": 1, "the rest": 60}, "states_at_the_fermi_level_per_eV_per_atom_of_its_element": {"La 5d": 1.93, "La 4f": 0.11, "Y 4d": 2.06}}, "ground_state": {"method": "r²SCAN", "program": "our DFT code", "energy_above_hull_meV_per_atom": 99, "magnetic_order": "none"}, "notes_on_the_results": {"notes": ["Within 1.5 eV of the Fermi level the density of states, per eV and atom and averaged over about 0.1 eV, is highest (0.76) at +0.05 eV. Within 1.5 eV of the Fermi level it is lowest (0.36) at −0.20 eV.", "The rest of the states lies in shells that aren't named, such as most elements' outer s, or in no orbital, as between the atoms. At the Fermi level it is so large that the named shells are a poor description. Most metals' empty p shells aren't projected on, so their neighbours' counts and shares take in part of that weight.", "The remaining notes are on the crystal's structure and ground state.", "Learned potentials relaxed some other structures of this formula and put them higher, and DFT didn't calculate them, so one may still be lower."]}, "run_times": {"this_property": ["Our DFT code, r²SCAN single point with density of states (16 atoms, 144 k-points, 1,008-point k-mesh for the density of states): 50 s on 16 vCPUs (Intel Xeon)."]}}